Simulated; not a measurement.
{"material": "amorphous Si₁O₀.₈N₀.₈ on InAs", "family": "amorphous insulators on silicon, germanium and other cubic channels", "design": {"channel": "InAs", "host": "Si", "guest": null, "share": 0.4, "nitrogen": 0.5}, "what": "one periodic stack of amorphous Si₁O₀.₈N₀.₈ and InAs(001), with two interfaces", "formula": "In48As40N62O63Si72", "method": "A stack is periodic, with two abrupt interfaces on InAs(001), and has no native oxide, interlayer, hydrogen or fixed charge. Both of the channel's faces end in In. The insulator has just enough extra anions to take the electrons of the faces' cut bonds. The insulator was melted and quenched between the faces by the learned potential PET-MAD, with every mass set to 25 u, under restraints that keep the channel whole, its back bonds free of anions, the anions apart and the film unpolarised. Then r²SCAN relaxed it for up to about eight steps at one k-point, with the channel's inner planes held, and lined up the two sides by the potentials at their atoms. The insulator's edges are medians over 5 cells of the glass alone, which PET-MAD quenched and r²SCAN relaxed. They are from PBE0 with 1/ε∞ of exact exchange, in one snapshot of PET-MAD's zero-point and 300 K vibrations. The channel's edges are HSE06's at r²SCAN's lattice, with the valence edge raised as spin–orbit coupling raises r²SCAN's. The code is our DFT code, but for the channel's lattice and spin–orbit shift and the glass's ε∞, which are VASP's.", "check_against_measurements": {"summary": "This method failed its check, against internal photoemission from one group on 12 channels and photoemission from seven groups on silicon. Between channels, a change in the insulator's conduction edge over the channel's valence edge was 0.68 eV off (root mean square), where 0.5 was allowed and predicting no change gives 0.70. A change of insulator was 0.69 eV off for electrons, against 0.64, and 0.87 for holes, against 0.92. Without silica, both were about twice as far off as predicting no change. Against internal photoemission, the conduction edges of insulators other than silica lay 0.5 eV too low on silicon, on average, and 0.5 eV too high on germanium. Barriers for holes were 0.7 eV too high on average, and Al₂O₃'s and HfO₂'s on silicon 0.9 to 2.3 eV too high. Nine of the alloy channels weren't compared, SiGe among them. The channel's gap, which the barrier for electrons subtracts, is unchecked, as are the density, the permittivity and the bonds.", "properties": {}}, "caveats": ["The potential feels no long-range field, and it sets where the ions near the interface end up, and so the interface's dipole. Melting eight pairs again in r²SCAN moved their mean barriers by up to 0.7 eV, and the standard errors leave that out.", "A stack has a gap if r²SCAN gives it over 0.3 eV at its one k-point. The others are averaged in, and the mean is unsound if they are the majority.", "By our own rule, a cell is partly crystallised if its cations' strongest Bragg peak is over half a perfect crystal's. Glassy ones have 0.15 to 0.4 of it, and some lie between.", "The hybrid's gaps of these glasses can miss those of real films by about 2 eV either way. Silica's is 9.9 eV against a measured 8.9 (Afanas'ev and Stesmans, 2000)."], "this_stack": {"electron_barrier_ev": 4.514, "hole_barrier_ev": 1.678, "r2scan_gap_at_one_k_point_ev": 0.388}, "mean_of_all_stacks": {"electron_barrier_ev": 4.072, "hole_barrier_ev": 2.12, "percent_with_a_gap": 50.0}, "partly_crystallised": false, "strongest_bragg_peak_of_the_cations": 0.191, "mean_atom_of_the_channel_faces": {"bonds_to_insulator_anions": 2.125, "bonds_to_insulator_cations": 0.312, "bonds_along_the_face": 0.0, "share_with_under_four_bonds": 0.062}, "largest_force_left_ev_angstrom": 0.065, "quench_ps": 13.8, "structure_from_learned_potential": {"lattice_angstrom": [[12.219, 0.0, 0.0], [0.0, 12.219, 0.0], [0.0, 0.0, 34.802]], "sites_fractional": [["In", 0.0311, 0.0129, 0.4401], ["In", 0.2509, 0.2508, 0.4545], ["In", 0.016, 0.5208, 0.4272], ["In", 0.2589, 0.7801, 0.4461], ["In", 0.5101, 0.9998, 0.4247], ["In", 0.7785, 0.2908, 0.4351], ["In", 0.4935, 0.5431, 0.4467], ["In", 0.7473, 0.7521, 0.4249], ["As", 0.1443, 0.3708, 0.3987], ["As", 0.3768, 0.1449, 0.3989], ["As", 0.1467, 0.895, 0.3918], ["As", 0.3589, 0.636, 0.3982], ["As", 0.6208, 0.4001, 0.4004], ["As", 0.8826, 0.1301, 0.399], ["As", 0.6332, 0.8798, 0.382], ["As", 0.8865, 0.6368, 0.3844], ["In", 0.0076, 0.2541, 0.3528], ["In", 0.2647, 0.0175, 0.3488], ["In", 0.0183, 0.7692, 0.3487], ["In", 0.252, 0.5011, 0.3513], ["In", 0.5092, 0.2636, 0.353], ["In", 0.7664, 0.0162, 0.3481], ["In", 0.4916, 0.7432, 0.3499], ["In", 0.7507, 0.5014, 0.3499], ["As", 0.125, 0.125, 0.3072], ["As", 0.375, 0.375, 0.3072], ["As", 0.125, 0.625, 0.3072], ["As", 0.375, 0.875, 0.3072], ["As", 0.625, 0.125, 0.3072], ["As", 0.875, 0.375, 0.3072], ["As", 0.625, 0.625, 0.3072], ["As", 0.875, 0.875, 0.3072], ["In", 0.0, 0.0, 0.2633], ["In", 0.25, 0.25, 0.2633], ["In", 0.0, 0.5, 0.2633], ["In", 0.25, 0.75, 0.2633], ["In", 0.5, 0.0, 0.2633], ["In", 0.75, 0.25, 0.2633], ["In", 0.5, 0.5, 0.2633], ["In", 0.75, 0.75, 0.2633], ["As", 0.125, 0.375, 0.2194], ["As", 0.375, 0.125, 0.2194], ["As", 0.125, 0.875, 0.2194], ["As", 0.375, 0.625, 0.2194], ["As", 0.625, 0.375, 0.2194], ["As", 0.875, 0.125, 0.2194], ["As", 0.625, 0.875, 0.2194], ["As", 0.875, 0.625, 0.2194], ["In", 0.0, 0.25, 0.1755], ["In", 0.25, 0.0, 0.1755], ["In", 0.0, 0.75, 0.1755], ["In", 0.25, 0.5, 0.1755], ["In", 0.5, 0.25, 0.1755], ["In", 0.75, 0.0, 0.1755], ["In", 0.5, 0.75, 0.1755], ["In", 0.75, 0.5, 0.1755], ["As", 0.125, 0.125, 0.1317], ["As", 0.375, 0.375, 0.1317], ["As", 0.125, 0.625, 0.1317], ["As", 0.375, 0.875, 0.1317], ["As", 0.625, 0.125, 0.1317], ["As", 0.875, 0.375, 0.1317], ["As", 0.625, 0.625, 0.1317], ["As", 0.875, 0.875, 0.1317], ["In", 0.9973, 0.0032, 0.0881], ["In", 0.2433, 0.2516, 0.0869], ["In", 0.0009, 0.5, 0.0882], ["In", 0.2661, 0.7389, 0.0896], ["In", 0.4973, 0.0003, 0.0866], ["In", 0.7474, 0.2507, 0.0882], ["In", 0.5066, 0.4926, 0.0898], ["In", 0.7539, 0.7502, 0.0868], ["As", 0.1218, 0.3822, 0.0407], ["As", 0.3612, 0.1182, 0.0426], ["As", 0.1363, 0.8723, 0.0528], ["As", 0.3957, 0.6222, 0.0471], ["As", 0.6153, 0.3664, 0.0421], ["As", 0.8858, 0.145, 0.0438], ["As", 0.6346, 0.8838, 0.0398], ["As", 0.8706, 0.616, 0.0422], ["In", 0.9708, 0.2954, 0.9938], ["In", 0.2478, 0.9748, 0.9993], ["In", 0.029, 0.7326, 0.0122], ["In", 0.2669, 0.496, 0.0021], ["In", 0.4469, 0.2805, 0.0025], ["In", 0.7516, 0.0331, 0.0027], ["In", 0.5268, 0.7418, 0.9981], ["In", 0.7356, 0.4945, 0.9973], ["N", 0.4688, 0.3492, 0.6243], ["N", 0.6168, 0.8691, 0.6839], ["N", 0.1683, 0.8211, 0.5409], ["O", 0.5696, 0.733, 0.8032], ["Si", 0.0725, 0.7121, 0.6481], ["N", 0.455, 0.0098, 0.7115], ["Si", 0.9427, 0.8892, 0.6871], ["Si", 0.5025, 0.3462, 0.7308], ["Si", 0.9946, 0.8148, 0.8713], ["O", 0.0477, 0.7542, 0.6052], ["N", 0.3829, 0.3175, 0.8909], ["N", 0.5392, 0.5048, 0.9065], ["N", 0.8052, 0.0901, 0.8764], ["Si", 0.7422, 0.5454, 0.5472], ["N", 0.3611, 0.8293, 0.4944], ["Si", 0.8741, 0.4255, 0.9225], ["Si", 0.6612, 0.5837, 0.914], ["Si", 0.582, 0.1852, 0.9341], ["O", 0.0287, 0.1301, 0.8866], ["N", 0.0087, 0.8209, 0.9208], ["N", 0.0406, 0.1544, 0.6289], ["O", 0.151, 0.3472, 0.7248], ["N", 0.5975, 0.7754, 0.5269], ["N", 0.5645, 0.7061, 0.46], ["Si", 0.4121, 0.1105, 0.7444], ["O", 0.2671, 0.2053, 0.8298], ["O", 0.2778, 0.9646, 0.6644], ["Si", 0.1147, 0.0874, 0.5132], ["O", 0.6057, 0.2857, 0.9056], ["O", 0.5595, 0.6694, 0.7337], ["O", 0.0992, 0.8, 0.4649], ["N", 0.2839, 0.1792, 0.7469], ["Si", 0.5961, 0.3853, 0.6492], ["O", 0.1245, 0.1433, 0.4688], ["Si", 0.9015, 0.3763, 0.8093], ["N", 0.8075, 0.8014, 0.7869], ["O", 0.8408, 0.1711, 0.7481], ["N", 0.5542, 0.4028, 0.7709], ["Si", 0.2755, 0.5324, 0.8061], ["Si", 0.6616, 0.6836, 0.4957], ["O", 0.685, 0.2214, 0.8], ["Si", 0.1476, 0.8677, 0.9144], ["O", 0.424, 0.4371, 0.4846], ["Si", 0.3952, 0.7828, 0.9059], ["Si", 0.7576, 0.3195, 0.5896], ["N", 0.603, 0.3383, 0.6948], ["N", 0.0313, 0.979, 0.5011], ["N", 0.0823, 0.3595, 0.5931], ["Si", 0.2953, 0.7382, 0.9682], ["Si", 0.0632, 0.8444, 0.507], ["O", 0.1722, 0.6791, 0.7335], ["Si", 0.2531, 0.775, 0.7524], ["O", 0.8965, 0.9405, 0.6462], ["Si", 0.4853, 0.5558, 0.9485], ["O", 0.3653, 0.1511, 0.6554], ["N", 0.0628, 0.5672, 0.6413], ["N", 0.8954, 0.2926, 0.5874], ["N", 0.6177, 0.6047, 0.9637], ["O", 0.974, 0.661, 0.7668], ["O", 0.3822, 0.7528, 0.7518], ["Si", 0.6681, 0.8266, 0.799], ["Si", 0.6338, 0.7384, 0.5714], ["N", 0.2138, 0.8116, 0.7973], ["Si", 0.7173, 0.2192, 0.5228], ["O", 0.4962, 0.7365, 0.6496], ["Si", 0.5044, 0.8147, 0.4907], ["Si", 0.2283, 0.755, 0.8411], ["O", 0.6657, 0.1199, 0.4977], ["O", 0.676, 0.7011, 0.892], ["O", 0.3497, 0.8248, 0.9991], ["O", 0.4258, 0.4703, 0.9765], ["N", 0.8582, 0.5312, 0.5221], ["O", 0.7239, 0.9105, 0.9144], ["N", 0.1581, 0.3594, 0.8745], ["Si", 0.3726, 0.4436, 0.6069], ["N", 0.7976, 0.3002, 0.4972], ["N", 0.3752, 0.3895, 0.7197], ["Si", 0.268, 0.1236, 0.794], ["N", 0.0575, 0.9723, 0.6827], ["Si", 0.9359, 0.7536, 0.7976], ["Si", 0.6586, 0.3573, 0.8038], ["O", 0.9908, 0.4909, 0.9125], ["N", 0.4777, 0.9644, 0.6309], ["N", 0.1355, 0.8342, 0.8665], ["O", 0.062, 0.1973, 0.9599], ["O", 0.2408, 0.1578, 0.9178], ["Si", 0.7974, 0.9756, 0.8459], ["Si", 0.2758, 0.3235, 0.8556], ["O", 0.9816, 0.4454, 0.8377], ["Si", 0.7698, 0.0354, 0.9195], ["Si", 0.5942, 0.9708, 0.7168], ["N", 0.5574, 0.9397, 0.4776], ["Si", 0.8141, 0.0848, 0.7136], ["N", 0.2472, 0.0434, 0.5269], ["N", 0.6853, 0.1083, 0.9488], ["O", 0.2213, 0.4715, 0.5046], ["O", 0.0575, 0.1785, 0.5413], ["O", 0.7483, 0.6671, 0.5684], ["Si", 0.3378, 0.2451, 0.9314], ["Si", 0.2853, 0.8985, 0.532], ["O", 0.6459, 0.5603, 0.5143], ["Si", 0.0855, 0.4349, 0.7511], ["N", 0.675, 0.084, 0.7073], ["N", 0.4109, 0.5738, 0.7923], ["N", 0.4099, 0.139, 0.5813], ["N", 0.0318, 0.5848, 0.4824], ["N", 0.6798, 0.2289, 0.5665], ["Si", 0.0115, 0.2981, 0.5559], ["Si", 0.5624, 0.0405, 0.5108], ["O", 0.3872, 0.0586, 0.7875], ["O", 0.178, 0.7833, 0.6626], ["O", 0.9798, 0.365, 0.6624], ["N", 0.6316, 0.8775, 0.7531], ["O", 0.4107, 0.5528, 0.6292], ["Si", 0.4799, 0.6805, 0.7723], ["N", 0.5565, 0.3916, 0.8395], ["O", 0.8793, 0.0168, 0.9467], ["N", 0.5106, 0.8492, 0.9047], ["Si", 0.9789, 0.9265, 0.952], ["O", 0.1946, 0.6604, 0.9827], ["O", 0.9642, 0.7154, 0.8413], ["O", 0.0298, 0.5284, 0.7155], ["N", 0.2704, 0.8243, 0.93], ["Si", 0.4646, 0.4443, 0.8064], ["O", 0.7111, 0.3367, 0.6332], ["N", 0.7765, 0.4223, 0.8022], ["N", 0.1111, 0.5755, 0.5616], ["O", 0.5636, 0.1715, 0.6482], ["Si", 0.1773, 0.9056, 0.6853], ["N", 0.0159, 0.3837, 0.517], ["O", 0.1752, 0.5, 0.7757], ["Si", 0.4508, 0.2076, 0.6241], ["O", 0.1639, 0.0391, 0.7947], ["Si", 0.5197, 0.6202, 0.6303], ["Si", 0.4579, 0.0031, 0.5839], ["O", 0.724, 0.4453, 0.575], ["N", 0.201, 0.8922, 0.7333], ["N", 0.113, 0.9884, 0.942], ["Si", 0.7297, 0.5795, 0.6752], ["Si", 0.8883, 0.4105, 0.4976], ["O", 0.5652, 0.9989, 0.5554], ["O", 0.2156, 0.6221, 0.8336], ["O", 0.3464, 0.7593, 0.8627], ["Si", 0.2763, 0.3076, 0.7297], ["O", 0.6395, 0.8305, 0.6047], ["Si", 0.9773, 0.0598, 0.6534], ["O", 0.7695, 0.508, 0.9102], ["O", 0.3744, 0.9105, 0.5667], ["O", 0.9788, 0.3843, 0.7689], ["Si", 0.0821, 0.7185, 0.5616], ["N", 0.8499, 0.3942, 0.9691], ["Si", 0.5936, 0.1941, 0.6944], ["N", 0.5058, 0.2043, 0.7329], ["Si", 0.1255, 0.4895, 0.6023], ["Si", 0.3943, 0.0226, 0.6665], ["Si", 0.9132, 0.1933, 0.8708], ["N", 0.8152, 0.0252, 0.8001], ["N", 0.6186, 0.5341, 0.6526], ["N", 0.7945, 0.7049, 0.4802], ["Si", 0.979, 0.493, 0.6705], ["N", 0.3022, 0.2687, 0.5142], ["N", 0.4561, 0.1804, 0.9499], ["Si", 0.136, 0.9173, 0.7783], ["N", 0.6807, 0.8896, 0.8436], ["N", 0.9768, 0.7493, 0.5297], ["O", 0.9519, 0.8774, 0.9932], ["Si", 0.096, 0.505, 0.5165], ["O", 0.2974, 0.3093, 0.9703], ["N", 0.4037, 0.6737, 0.9436], ["Si", 0.8075, 0.1672, 0.7936], ["O", 0.4514, 0.1129, 0.5059], ["O", 0.8815, 0.1284, 0.6775], ["O", 0.2458, 0.4549, 0.6192], ["N", 0.0002, 0.8772, 0.782], ["Si", 0.5165, 0.3755, 0.8856], ["N", 0.9023, 0.2324, 0.8224], ["O", 0.732, 0.6915, 0.6977], ["Si", 0.3485, 0.149, 0.534], ["Si", 0.3348, 0.4058, 0.5169], ["Si", 0.9981, 0.2815, 0.6244], ["Si", 0.032, 0.4019, 0.8787], ["Si", 0.8695, 0.9252, 0.7709], ["Si", 0.5581, 0.854, 0.641], ["Si", 0.1095, 0.1303, 0.9249], ["N", 0.9848, 0.7445, 0.689], ["Si", 0.6339, 0.7715, 0.7183], ["O", 0.8888, 0.4223, 0.4501], ["Si", 0.6364, 0.8338, 0.8887], ["O", 0.8466, 0.5268, 0.6716], ["N", 0.8597, 0.9499, 0.7229], ["O", 0.3749, 0.4397, 0.5603], ["N", 0.331, 0.4114, 0.8212], ["O", 0.9069, 0.9073, 0.8592], ["Si", 0.0409, 0.6683, 0.7272], ["O", 0.5515, 0.6425, 0.5864], ["N", 0.9163, 0.3148, 0.8949], ["Si", 0.9143, 0.6496, 0.5018]]}, "structure_after_r2scan": {"lattice_angstrom": [[12.219, 0.0, 0.0], [0.0, 12.219, 0.0], [0.0, 0.0, 34.802]], "sites_fractional": [["In", 0.0234, 0.0032, 0.4411], ["In", 0.2444, 0.2384, 0.4565], ["In", 0.0087, 0.5093, 0.4284], ["In", 0.2522, 0.7669, 0.4471], ["In", 0.5031, 0.9905, 0.4278], ["In", 0.7712, 0.2795, 0.4357], ["In", 0.488, 0.5287, 0.4475], ["In", 0.7404, 0.746, 0.428], ["As", 0.1413, 0.3634, 0.3997], ["As", 0.3739, 0.1381, 0.4006], ["As", 0.1434, 0.8883, 0.3933], ["As", 0.3562, 0.6279, 0.3985], ["As", 0.6178, 0.3935, 0.4005], ["As", 0.8795, 0.1237, 0.3992], ["As", 0.6294, 0.8755, 0.3841], ["As", 0.8829, 0.6338, 0.3866], ["In", 0.0046, 0.2506, 0.3535], ["In", 0.2604, 0.013, 0.3501], ["In", 0.0146, 0.7649, 0.3499], ["In", 0.2477, 0.4963, 0.352], ["In", 0.5051, 0.2584, 0.3537], ["In", 0.7617, 0.0112, 0.349], ["In", 0.4884, 0.7392, 0.3509], ["In", 0.7487, 0.4995, 0.3509], ["As", 0.125, 0.125, 0.3072], ["As", 0.375, 0.375, 0.3072], ["As", 0.125, 0.625, 0.3072], ["As", 0.375, 0.875, 0.3072], ["As", 0.625, 0.125, 0.3072], ["As", 0.875, 0.375, 0.3072], ["As", 0.625, 0.625, 0.3072], ["As", 0.875, 0.875, 0.3072], ["In", 0.0, 0.0, 0.2633], ["In", 0.25, 0.25, 0.2633], ["In", 0.0, 0.5, 0.2633], ["In", 0.25, 0.75, 0.2633], ["In", 0.5, 0.0, 0.2633], ["In", 0.75, 0.25, 0.2633], ["In", 0.5, 0.5, 0.2633], ["In", 0.75, 0.75, 0.2633], ["As", 0.125, 0.375, 0.2194], ["As", 0.375, 0.125, 0.2194], ["As", 0.125, 0.875, 0.2194], ["As", 0.375, 0.625, 0.2194], ["As", 0.625, 0.375, 0.2194], ["As", 0.875, 0.125, 0.2194], ["As", 0.625, 0.875, 0.2194], ["As", 0.875, 0.625, 0.2194], ["In", 0.0, 0.25, 0.1755], ["In", 0.25, 0.0, 0.1755], ["In", 0.0, 0.75, 0.1755], ["In", 0.25, 0.5, 0.1755], ["In", 0.5, 0.25, 0.1755], ["In", 0.75, 0.0, 0.1755], ["In", 0.5, 0.75, 0.1755], ["In", 0.75, 0.5, 0.1755], ["As", 0.125, 0.125, 0.1317], ["As", 0.375, 0.375, 0.1317], ["As", 0.125, 0.625, 0.1317], ["As", 0.375, 0.875, 0.1317], ["As", 0.625, 0.125, 0.1317], ["As", 0.875, 0.375, 0.1317], ["As", 0.625, 0.625, 0.1317], ["As", 0.875, 0.875, 0.1317], ["In", 0.9954, 0.0047, 0.0878], ["In", 0.2432, 0.2499, 0.087], ["In", 0.0007, 0.4962, 0.0877], ["In", 0.2657, 0.7394, 0.0901], ["In", 0.4969, 0.998, 0.0849], ["In", 0.7443, 0.2531, 0.0869], ["In", 0.5034, 0.4953, 0.0881], ["In", 0.7508, 0.749, 0.0852], ["As", 0.1185, 0.3744, 0.0401], ["As", 0.3536, 0.1118, 0.0427], ["As", 0.134, 0.873, 0.0537], ["As", 0.4059, 0.6409, 0.0467], ["As", 0.6034, 0.3581, 0.0411], ["As", 0.8832, 0.1438, 0.0434], ["As", 0.6239, 0.8725, 0.0357], ["As", 0.8635, 0.6074, 0.0426], ["In", 0.9659, 0.288, 0.991], ["In", 0.2389, 0.9701, 0.9969], ["In", 0.023, 0.7273, 0.0166], ["In", 0.2658, 0.5095, 0.0142], ["In", 0.4276, 0.2735, 0.9999], ["In", 0.747, 0.0257, 0.0046], ["In", 0.5312, 0.7677, 0.9748], ["In", 0.7245, 0.487, 0.9973], ["N", 0.4581, 0.3267, 0.6249], ["N", 0.6036, 0.8447, 0.6854], ["N", 0.1618, 0.8026, 0.5412], ["O", 0.5508, 0.7088, 0.8046], ["Si", 0.0611, 0.6905, 0.649], ["N", 0.439, 0.9839, 0.7123], ["Si", 0.9274, 0.8669, 0.6879], ["Si", 0.4846, 0.3205, 0.731], ["Si", 0.9773, 0.7904, 0.8719], ["O", 0.0405, 0.7336, 0.6058], ["N", 0.3656, 0.2911, 0.8903], ["N", 0.5184, 0.4795, 0.9096], ["N", 0.7858, 0.0651, 0.8779], ["Si", 0.7341, 0.5256, 0.5483], ["N", 0.3546, 0.8126, 0.4947], ["Si", 0.8565, 0.4054, 0.9223], ["Si", 0.6407, 0.5589, 0.9137], ["Si", 0.5649, 0.163, 0.9349], ["O", 0.0089, 0.1071, 0.8876], ["N", 0.9916, 0.8002, 0.9217], ["N", 0.0253, 0.1318, 0.63], ["O", 0.1343, 0.3236, 0.7269], ["N", 0.5881, 0.7545, 0.5284], ["N", 0.559, 0.6901, 0.461], ["Si", 0.3954, 0.085, 0.7448], ["O", 0.2483, 0.1814, 0.8297], ["O", 0.2619, 0.945, 0.6653], ["Si", 0.1088, 0.0697, 0.5141], ["O", 0.5869, 0.2645, 0.9068], ["O", 0.5439, 0.6452, 0.735], ["O", 0.0921, 0.7793, 0.4652], ["N", 0.2674, 0.1543, 0.7471], ["Si", 0.5852, 0.362, 0.65], ["O", 0.1193, 0.1285, 0.4699], ["Si", 0.8817, 0.351, 0.8094], ["N", 0.7899, 0.7779, 0.789], ["O", 0.8217, 0.1467, 0.7497], ["N", 0.5328, 0.3733, 0.7723], ["Si", 0.2579, 0.5096, 0.8069], ["Si", 0.6543, 0.6646, 0.4971], ["O", 0.6639, 0.195, 0.8023], ["Si", 0.1298, 0.8466, 0.9144], ["O", 0.4139, 0.421, 0.4841], ["Si", 0.3736, 0.7551, 0.9068], ["Si", 0.7472, 0.2995, 0.5902], ["N", 0.5868, 0.3136, 0.6956], ["N", 0.0272, 0.961, 0.5009], ["N", 0.071, 0.3384, 0.5942], ["Si", 0.2829, 0.7284, 0.9704], ["Si", 0.0568, 0.8253, 0.5073], ["O", 0.1564, 0.6552, 0.7345], ["Si", 0.2367, 0.752, 0.7526], ["O", 0.8812, 0.9186, 0.6472], ["Si", 0.468, 0.5372, 0.9513], ["O", 0.3542, 0.1287, 0.6561], ["N", 0.0533, 0.5454, 0.6424], ["N", 0.8844, 0.2714, 0.5874], ["N", 0.6017, 0.5934, 0.9623], ["O", 0.9575, 0.638, 0.7671], ["O", 0.3657, 0.7294, 0.7526], ["Si", 0.6499, 0.8015, 0.8], ["Si", 0.6242, 0.717, 0.5729], ["N", 0.1971, 0.7881, 0.7977], ["Si", 0.7082, 0.2033, 0.5228], ["O", 0.4848, 0.7127, 0.6507], ["Si", 0.498, 0.7968, 0.492], ["Si", 0.2131, 0.7335, 0.8413], ["O", 0.658, 0.1028, 0.4978], ["O", 0.658, 0.6757, 0.8908], ["O", 0.3456, 0.8238, 0.9958], ["O", 0.4121, 0.4558, 0.9822], ["N", 0.8501, 0.5129, 0.5232], ["O", 0.7031, 0.8855, 0.9172], ["N", 0.1398, 0.3323, 0.8762], ["Si", 0.3635, 0.4224, 0.6074], ["N", 0.7898, 0.284, 0.4974], ["N", 0.358, 0.3647, 0.7195], ["Si", 0.2502, 0.0996, 0.7938], ["N", 0.0417, 0.9505, 0.6838], ["Si", 0.9191, 0.7297, 0.7983], ["Si", 0.6384, 0.3315, 0.8046], ["O", 0.9731, 0.469, 0.9116], ["N", 0.465, 0.9407, 0.6319], ["N", 0.1186, 0.8095, 0.8672], ["O", 0.0489, 0.1733, 0.9612], ["O", 0.225, 0.1305, 0.9176], ["Si", 0.7788, 0.9515, 0.847], ["Si", 0.2564, 0.2989, 0.8555], ["O", 0.9611, 0.4192, 0.8384], ["Si", 0.7506, 0.0118, 0.9211], ["Si", 0.5784, 0.9463, 0.7179], ["N", 0.5531, 0.9212, 0.4792], ["Si", 0.798, 0.0609, 0.7147], ["N", 0.2407, 0.025, 0.5273], ["N", 0.6694, 0.088, 0.9503], ["O", 0.2132, 0.4504, 0.5054], ["O", 0.0498, 0.1595, 0.5419], ["O", 0.7392, 0.6473, 0.5693], ["Si", 0.321, 0.2197, 0.9306], ["Si", 0.2783, 0.8808, 0.5323], ["O", 0.6387, 0.5403, 0.5147], ["Si", 0.0677, 0.4122, 0.7523], ["N", 0.6589, 0.0594, 0.7087], ["N", 0.3935, 0.5492, 0.7928], ["N", 0.4017, 0.1172, 0.5822], ["N", 0.0239, 0.5661, 0.4842], ["N", 0.6674, 0.2126, 0.566], ["Si", 0.0019, 0.2787, 0.5565], ["Si", 0.557, 0.0221, 0.5126], ["O", 0.3698, 0.0348, 0.7883], ["O", 0.1657, 0.7619, 0.664], ["O", 0.9674, 0.3424, 0.6629], ["N", 0.6145, 0.8531, 0.7546], ["O", 0.3998, 0.5314, 0.6297], ["Si", 0.4625, 0.6562, 0.7728], ["N", 0.5392, 0.3723, 0.8409], ["O", 0.8607, 0.9937, 0.9483], ["N", 0.4984, 0.8145, 0.9128], ["Si", 0.9637, 0.9065, 0.9528], ["O", 0.1815, 0.6598, 0.9893], ["O", 0.9481, 0.6908, 0.842], ["O", 0.0161, 0.5046, 0.7163], ["N", 0.2529, 0.8026, 0.9298], ["Si", 0.4456, 0.4199, 0.8073], ["O", 0.7002, 0.3133, 0.634], ["N", 0.7567, 0.395, 0.8019], ["N", 0.1024, 0.5555, 0.5626], ["O", 0.5523, 0.147, 0.6488], ["Si", 0.1619, 0.8851, 0.686], ["N", 0.008, 0.3649, 0.5178], ["O", 0.1541, 0.479, 0.7779], ["Si", 0.4403, 0.1853, 0.625], ["O", 0.1465, 0.0147, 0.7957], ["Si", 0.5097, 0.5969, 0.6313], ["Si", 0.4506, 0.9821, 0.5848], ["O", 0.7158, 0.4268, 0.5765], ["N", 0.1836, 0.8692, 0.7342], ["N", 0.0965, 0.9674, 0.942], ["Si", 0.7186, 0.5566, 0.6763], ["Si", 0.8818, 0.3938, 0.4983], ["O", 0.5599, 0.9805, 0.557], ["O", 0.2038, 0.6002, 0.8359], ["O", 0.3344, 0.7442, 0.8625], ["Si", 0.2595, 0.2824, 0.7293], ["O", 0.6286, 0.8085, 0.6064], ["Si", 0.9617, 0.0379, 0.6545], ["O", 0.7495, 0.4843, 0.9101], ["O", 0.3688, 0.8902, 0.5665], ["O", 0.961, 0.3604, 0.7696], ["Si", 0.0757, 0.6995, 0.5622], ["N", 0.838, 0.3835, 0.97], ["Si", 0.5786, 0.1698, 0.6951], ["N", 0.4886, 0.1788, 0.7332], ["Si", 0.1161, 0.4678, 0.6031], ["Si", 0.3801, 0.9994, 0.6669], ["Si", 0.8933, 0.17, 0.8718], ["N", 0.7956, 0.0006, 0.8016], ["N", 0.6074, 0.5108, 0.6537], ["N", 0.7873, 0.6865, 0.4817], ["Si", 0.9679, 0.4705, 0.6708], ["N", 0.2983, 0.2507, 0.5156], ["N", 0.4386, 0.1542, 0.9503], ["Si", 0.1186, 0.8936, 0.7788], ["N", 0.6599, 0.8658, 0.8453], ["N", 0.9706, 0.7316, 0.5304], ["O", 0.9413, 0.8636, 0.9951], ["Si", 0.0888, 0.4856, 0.5177], ["O", 0.2808, 0.2865, 0.9683], ["N", 0.3803, 0.6506, 0.9447], ["Si", 0.7868, 0.1425, 0.7949], ["O", 0.4453, 0.0931, 0.507], ["O", 0.8669, 0.1058, 0.6793], ["O", 0.2365, 0.4323, 0.6191], ["N", 0.9825, 0.8539, 0.7837], ["Si", 0.4964, 0.3521, 0.8862], ["N", 0.8814, 0.208, 0.8238], ["O", 0.7183, 0.6665, 0.7003], ["Si", 0.3423, 0.1295, 0.535], ["Si", 0.3287, 0.3882, 0.5178], ["Si", 0.9855, 0.2591, 0.6249], ["Si", 0.0141, 0.3771, 0.8788], ["Si", 0.8516, 0.9013, 0.7721], ["Si", 0.5456, 0.8304, 0.6422], ["Si", 0.093, 0.1085, 0.9248], ["N", 0.9709, 0.722, 0.6894], ["Si", 0.6191, 0.7467, 0.7196], ["O", 0.8824, 0.4078, 0.4506], ["Si", 0.6222, 0.8078, 0.8895], ["O", 0.8374, 0.5082, 0.6719], ["N", 0.844, 0.9262, 0.7242], ["O", 0.369, 0.4234, 0.5606], ["N", 0.3121, 0.3891, 0.8224], ["O", 0.8858, 0.881, 0.8612], ["Si", 0.0253, 0.6457, 0.7276], ["O", 0.5427, 0.6203, 0.5874], ["N", 0.8977, 0.2906, 0.8969], ["Si", 0.9068, 0.6313, 0.5035]]}, "definitions": "The barrier for holes is the channel's valence edge less the insulator's, and that for electrons is the insulator's conduction edge less the channel's. By our own rule, the glass's valence edge passes over one filled level for every 20 anions, which in oxides usually puts it 0.2 to 0.7 eV under the highest, and with nitrogen can put it further. Its conduction edge passes over up to as many empty levels that are spread over fewer than ten atoms.", "run_times": ["r²SCAN and HSE06 on the channel's crystal in our DFT code (8 atoms): 52 s on 16 vCPUs (AMD EPYC).", "melt, quench and vibrations of the glass with PET-MAD, 6 runs (125 atoms): 1,807 to 3,124 s each on 4 vCPUs (AMD EPYC).", "r²SCAN relaxation of the glass in our DFT code, 5 runs (125 atoms): 89 to 434 s each on 16 vCPUs (AMD EPYC).", "levels of the glass in our DFT code, once with HSE06 and twice with dielectric-dependent PBE0, 5 runs (125 atoms): 281 to 481 s each on 16 vCPUs (AMD EPYC, Intel Xeon).", "r²SCAN relaxation of the glass in our DFT code, with no result: 279 s on 16 vCPUs (AMD EPYC).", "melt and quench of the insulator on the channel with PET-MAD, 10 runs (285 atoms): 1,287 to 1,804 s each on 16 vCPUs (AMD EPYC).", "r²SCAN relaxation of the stack in our DFT code, 10 runs (285 atoms): 273 to 1,124 s each on 16 vCPUs (AMD EPYC, Intel Xeon)."]}